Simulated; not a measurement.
{"formula": "LaB3O6", "space_group": "C2/c", "property": "point defect", "of": {"defect": "interstitial La"}, "method": {"name": "HSE06 supercell at one k-point, with the atoms held where r²SCAN left them after a search in PBEsol, and corrected for its size", "program": "VASP 6.6.1, with our DFT code for the band gap and the permittivities, and pydefect 0.10.1 for the correction", "known_error": "This sort of defect wasn't checked systematically, but donors' levels deeper than 0.1 eV were 0.3 eV from measured ones on average, and anion vacancies' 0.5 eV."}, "notes": ["Charges from +3 to −1 were calculated, in a supercell of 80 atoms whose images lie 9.9 Å apart. There, at one mean-value k-point, away from Γ, VASP relaxed 13 defect structures with PBEsol, and then, with r²SCAN, the best at each charge that the defect held. A relaxation stops, often at its first step in the second functional, once it is predicted to gain under 4 meV more in the first or 8 meV in the second, and that gain is counted. One that runs out of steps may have up to 50 meV left. The size correction (after Kumagai and Oba) uses a static permittivity of 8.1 to 9.5 by axis.", "VASP then ran HSE06 on five of the defect's structures and on the perfect cell, with the atoms held. Those are the states that were stable in r²SCAN or might become so, with any other spin that lay lowest in PBEsol but that neither of the two could hold, and the hybrid hasn't tested any other charge. The valence-band top is the perfect cell's highest level, moved by r²SCAN's step from its k-point to the true top, and the gap of 7.4 eV is HSE06's by our DFT code.", "Where La has a partly filled d or f shell, its levels are less sure, since its structures and spins come from semilocal functionals, and a hybrid too can misplace such a shell. Much of the conduction-band bottom lies on La, whose 4f levels r²SCAN misplaces, so the defect's levels are less sure than usual.", "Each charge's spin was chosen at a k-point that splits degenerate levels, and in PBEsol unless another came close there, so a higher one may be the true one. Only its likeliest places were calculated, so a lower one may have been missed. Only the nearest neighbours are listed, so longer bonds may be left out.", "The remaining notes are on the crystal's structure and ground state.", "The gap in r²SCAN is typically 20 to 30% too narrow, by our tests."], "caution": "Some of these results are doubtful; see the notes after them.", "structure": {"cell": {"a": 9.943, "b": 8.177, "c": 6.515, "beta": 127.09}, "sites": [["La", "4e", 0, 0.1994, 0.25], ["B", "4e", 0, 0.7784, 0.25], ["B", "8f", 0.2264, 0.4304, 0.08], ["O", "8f", 0.1029, 0.3123, 0.9893], ["O", "8f", 0.1062, 0.1142, 0.7163], ["O", "8f", 0.2012, 0.4162, 0.4957]], "relaxed_in": "r²SCAN", "starting_structure": "a measured one from the Crystallography Open Database"}, "values": {"host_band_gap_eV": 7.39, "stable_charges": null, "transition_levels": [{"charges": "+3/+2", "above_valence_band_eV": 4.35, "below_conduction_band_eV": 3.05}, {"charges": "+2/0", "above_valence_band_eV": null, "below_conduction_band_eV": null}, {"charges": "0/-1", "above_valence_band_eV": 6.07, "below_conduction_band_eV": 1.32}]}, "ground_state": {"method": "r²SCAN", "program": "our DFT code", "energy_above_hull_meV_per_atom": 7, "magnetic_order": "none"}, "notes_on_the_results": {"notes": ["The study in r²SCAN has these doubts. The closed shell at a charge of +1 came out unstable beside a stable open one, from whose structure it wasn't started. So a lower form or spin of it may have been missed, and its energy and levels aren't settled. The hybrid ran only on its structures, so a level beside a charge of +1 isn't settled here either.", "As the Fermi level rises through the gap, the defect's charge seems to go from +3 to +2, then 0, then −1. (+3/+2) lies 4.35 eV above the valence-band top and 3.05 eV below the conduction-band bottom. (+2/0) isn't settled, and came out 4.66 eV above the valence-band top and 2.73 eV below the conduction-band bottom. It takes more than one electron at once (negative U), and there the charge +1 lies 0.53 eV higher. (0/−1) lies 6.07 eV above the valence-band top and 1.32 eV below the conduction-band bottom.", "Counting from the valence-band top, the study from r²SCAN's energies, in the same gap, has (+3/+2) at 4.22 eV; (+2/0) at 4.60 eV; (0/−1) at 5.95 eV. Not all of that study's levels are settled.", "At a charge of +3, it has 8 O at 2.26 to 2.72 Å and 3 B at 2.65 to 2.74 Å, and one O atom has moved 1.0 Å away from it. At a charge of +2, with one unpaired electron and 79% of the atoms' spin on two La, it has 7 O at 2.34 to 2.67 Å and 3 B at 2.65 to 2.83 Å, and one O atom has moved 1.2 Å away from it. At a charge of 0, with one unpaired electron and 77% of the atoms' spin on two La, it has 6 O at 2.23 to 2.56 Å and 1 B at 2.69 Å, and 2 B atoms have moved 0.9 to 1.1 Å away from it. At a charge of −1, with two unpaired electrons and 91% of the atoms' spin on three La, it has 7 O at 2.30 to 2.75 Å and 2 B at 2.70 Å, and 2 B atoms have moved 0.9 to 1.2 Å away from it.", "HSE06 often makes so wide a gap too narrow, by a few tenths of an eV or, in the widest, by over 2 eV, so levels may lie further from one edge or both than is given, and one just inside the true gap may be missed.", "Another form of this crystal is 5 meV per atom lower, so this one may be unstable to a distortion that this supercell can't hold."]}, "run_times": {"this_property": ["Our DFT code, r²SCAN single point (20 atoms, 48 k-points): 12 s on 4 vCPUs (AMD EPYC).", "Our DFT code, HSE06 single point with band energies (20 atoms, 3×3×3 k-mesh, bands at 2 k-points): 50 s on 16 vCPUs (AMD EPYC).", "Our DFT code, r²SCAN single point with band energies (20 atoms, 100 k-points, bands at 4 k-points): 13 s on 4 vCPUs (AMD EPYC).", "Our DFT code, r²SCAN DFPT Γ-point phonons, permittivity and Born charges with their ground state (20 atoms, 48 k-points, further k-points of its own for the field's response): 25 s on 16 vCPUs (AMD EPYC).", "pydefect, finite-size charge corrections, 22 runs: 1 to 4 s each on 4 vCPUs, summing to 53 s.", "Its runs, timed or not, include those on the perfect crystal, and the semilocal search for the defect's structures."]}}